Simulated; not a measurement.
{"formula": "Tl2Sc2PaSe6", "space_group": "C2/m", "property": "effective masses", "method": {"name": "r²SCAN+rVV10 without spin–orbit coupling or phonons, as the bare bands' conductivity masses, averaged over each edge's carriers at 300 K", "program": "The DFT code and BoltzTraP2 26.3.1"}, "notes": ["A carrier's mass is the harmonic mean over directions.", "The distance to the next band is the least at one k-point, among the states within 0.1 eV of the edge.", "The masses are averaged over magnetic domains.", "The moments are held in their order, which a real crystal may have lost at 300 K. Another order, even of nearly the same energy, can halve or double a heavy mass.", "Values are capped at 50 mₑ. A heavier mass is only rough, and the interpolation's noise can make it far too light.", "In reality an actinide's 5f bands are much changed by spin–orbit coupling and by correlation, which are left out, so the figures for any edge that is made of them are only a rough guide.", "The remaining notes are on the crystal's structure and ground state.", "Few compounds of Pa have been made, so a missing competing phase is likelier than usual.", "A partly filled 5f shell has several states in r²SCAN, and a calculation can end in one that is up to 0.1 eV per atom above the lowest, with another gap and another ranking of the magnetic orders.", "r²SCAN puts the filled 5f levels of protactinium too high and the empty ones too low, so the real gap may be much wider than r²SCAN's.", "With spin–orbit coupling a gap in r²SCAN+rVV10 is usually too narrow, so it needn't be nearer the real one than the gap without.", "r²SCAN+rVV10 can choose the wrong magnetic order, or give one to a crystal that really has none."], "caution": "Some of these results are doubtful; see the notes after them.", "values": {"electron_mass_mₑ": 3.3, "electron_masses_by_direction_mₑ": {"along b": 2.4, "at 3° from a": 3.0, "at 3° from the normal to the ab plane": 5.8}, "electron_density_of_states_mass_mₑ": 4.6, "effective_density_of_conduction_states_at_300_K_per_cm3": 2.5e+20, "distance_to_the_next_conduction_band_of_its_spin_eV": 0.01, "hole_mass_mₑ": "over 50", "hole_masses_by_direction_mₑ": {"along b": "over 50", "at 9° from [10−1]": "over 50", "along [101]": "over 50"}, "hole_density_of_states_mass_mₑ": 15, "effective_density_of_valence_states_at_300_K_per_cm3": 1.5e+21, "distance_to_the_next_valence_band_of_its_spin_eV": 1.08}, "structure": {"cell": {"a": 6.892, "b": 12.003, "c": 8.04, "beta": 106.33}, "sites": [["Tl", "4g", 0, 0.1628, 0], ["Sc", "4h", 0, 0.3326, 0.5], ["Pa", "2c", 0, 0, 0.5], ["Se", "4i", 0.2832, 0, 0.3005], ["Se", "8j", 0.2378, 0.173, 0.6993]], "relaxed_in": "r²SCAN+rVV10", "starting_structure": "a calculated one from the Alexandria database"}, "ground_state": {"method": "r²SCAN+rVV10", "program": "dft", "energy_above_hull_meV_per_atom": 24, "magnetic_order": "antiferromagnetic"}, "notes_on_the_results": {"notes": ["Holes: 70 mₑ along b, 78 at 9° from [10−1] and 120 along [101], with a harmonic mean of 84. Their density-of-states mass, with all bands and valleys, is 15.3 mₑ. At the edge's own wavevector, the next band of its spin lies 1.08 eV lower. Among the states within 0.1 eV of the edge, that vertical distance is no smaller.", "The gap of these bands, 0.52 eV, is well under HSE06's, 1.95, so their edges may be other states than the real ones, or have other shapes.", "The magnetic cell is twice as large as the crystal's primitive cell. That folds the bands, so the next band can be the same one, brought from another wavevector.", "The remaining notes are on the crystal's structure and ground state.", "The ground state's moments on protactinium are the spins alone, without the orbital moments that spin–orbit coupling brings. The real moments on protactinium, and their order, may be quite different, or they may vanish.", "The ground state's band edges weren't searched for again with spin–orbit coupling, so its gap with that may be too wide."], "on_the_method": {"known_error": "We have no test on magnets or on bands as narrow as its electrons' and holes', whose masses depend strongly on the functional, and whose real carriers often hop as small polarons."}}, "run_times": {"this_property": ["r²SCAN+rVV10 single point with band energies, 6 runs (22 atoms, 72 k-points, spin-polarised): from 50 s (bands at 1 k-point) to 4.0 min (bands at 275 k-points) on 16 vCPUs (Intel Xeon), summing to 16 min.", "BoltzTraP2, band interpolation and Boltzmann transport (22 atoms, 16 bands, 557 irreducible k-points): 6 s on 4 vCPUs (AMD EPYC).", "Together these used 4.4 vCPU-hours."]}}